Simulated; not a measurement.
{"material": "amorphous Ga₀.₈Hf₀.₂O₁.₃₇N₀.₁₅ on GaN", "family": "amorphous insulators on GaN and silicon carbide", "design": {"channel": "GaN", "host": "Ga", "guest": "Hf", "share": 0.2, "nitrogen": 0.1}, "what": "one periodic stack of amorphous Ga₀.₈Hf₀.₂O₁.₃₇N₀.₁₅ and GaN(0001), with two interfaces", "formula": "Ga160Hf10H18N128O77", "method": "Quenched from the melt with the learned potential PET-MAD, and partly relaxed in r²SCAN with the channel's inner planes held. The barriers use this stack's line-up, HSE06 edges for the channel, and dielectric-dependent PBE0 edges for the vibrating glass. The channel is two mirrored halves, whose backs are capped with hydrogen and face each other across a gap.", "check_against_measurements": {"summary": "Barriers for holes were compared with 18 photoemission values from three groups, mostly of simple oxides on GaN. A change of insulator within one group's values was 0.63 eV off, against 1.03 eV for predicting no change, but among the metal oxides alone it was hardly better than predicting no change. Barriers for electrons failed the same check (1.6 eV off, no better than no change), and oxynitrides, the interface's own dipole and the other properties are unchecked.", "properties": {"barrier for holes": {"bar": "missed, with an error in a change of 0.63 eV, where 0.5 was allowed and predicting no change gives 1.03", "least_change_taken_as_resolved": "0.65 eV"}}, "failed": {"barrier for electrons": "an error in a change of 1.63 eV, against a bar of 0.50 and 1.60 for predicting no change"}}, "known_limit": "Against 12 measured cases on GaN and SiC, ten of this method's conduction edges were within about 0.8 eV, as often high as low. MgO's was about 3 eV too low, and that of an oxide of Al and Ti 1.5 eV too high. So a change in the barrier for electrons between insulators was no better than predicting none.", "caveats": ["By our own rule, a cell is partly crystallised if its cations' strongest Bragg peak is over half a perfect crystal's. Glassy ones have 0.15 to 0.4 of it, and some lie between.", "The hybrid's gaps of these glasses can miss those of real films by about 2 eV either way. Silica's is 9.9 eV against a measured 8.9 (Afanas'ev and Stesmans, 2000), and MgO's barriers on GaN are 2.3 eV for holes and 0.1 for electrons, against a measured 1.2 and 2.8 (Supardan and colleagues, 2019)."], "against_photoemission": "This very pair wasn't compared. In the check's Ga₂O₃ on GaN, the insulator's conduction edge over the channel's valence edge is 0.38 eV below one group's measured value, and the barrier for holes is within 0.1 eV of one group's measured value. Nitrogen moves the valence edge, and this design may miss by another amount.", "quench_ps": 14.1, "partly_crystallised": false, "strongest_bragg_peak_of_the_cations": 0.316, "barriers_ev": {"electrons": 0.485, "holes": 0.865}, "r2scan_gap_at_one_k_point_ev": 1.5, "largest_force_left_ev_angstrom": 0.097, "structure_from_learned_potential": {"lattice_angstrom": [[9.567, 5.524, 0.0], [-9.567, 5.524, 0.0], [0.0, 0.0, 46.345]], "sites_fractional": [["Ga", 0.9951, 0.4965, 0.6036], ["Ga", 0.1587, 0.8291, 0.609], ["Ga", 0.9944, 0.9977, 0.6047], ["Ga", 0.164, 0.3328, 0.6058], ["Ga", 0.3286, 0.6658, 0.6049], ["Ga", 0.3242, 0.1629, 0.6073], ["Ga", 0.4974, 0.496, 0.6054], ["Ga", 0.6629, 0.834, 0.6046], ["Ga", 0.4915, 0.9958, 0.6042], ["Ga", 0.6601, 0.3292, 0.6065], ["Ga", 0.8299, 0.6624, 0.6031], ["Ga", 0.8295, 0.1677, 0.6048], ["N", 0.1614, 0.6668, 0.5917], ["N", 0.3239, 0.996, 0.593], ["N", 0.1609, 0.1656, 0.5917], ["N", 0.3319, 0.4999, 0.5918], ["N", 0.4959, 0.8305, 0.5911], ["N", 0.4934, 0.3265, 0.5919], ["N", 0.6623, 0.666, 0.5918], ["N", 0.8291, 0.0006, 0.5912], ["N", 0.6598, 0.1634, 0.5915], ["N", 0.8269, 0.4942, 0.5908], ["N", 0.9977, 0.8311, 0.5914], ["N", 0.9977, 0.3309, 0.5913], ["Ga", 0.1661, 0.6678, 0.5497], ["Ga", 0.3311, 0.9994, 0.5502], ["Ga", 0.1664, 0.1668, 0.5497], ["Ga", 0.3333, 0.5, 0.5497], ["Ga", 0.4996, 0.8328, 0.5491], ["Ga", 0.4991, 0.3317, 0.5498], ["Ga", 0.6657, 0.6665, 0.5493], ["Ga", 0.8331, 0.0003, 0.5493], ["Ga", 0.6657, 0.1666, 0.5495], ["Ga", 0.8322, 0.4987, 0.549], ["Ga", 0.0009, 0.8332, 0.5495], ["Ga", 0.0001, 0.3327, 0.5492], ["N", 0.0, 0.5, 0.5356], ["N", 0.1667, 0.8333, 0.5356], ["N", 0.0, 0.0, 0.5356], ["N", 0.1667, 0.3333, 0.5356], ["N", 0.3333, 0.6667, 0.5356], ["N", 0.3333, 0.1667, 0.5356], ["N", 0.5, 0.5, 0.5356], ["N", 0.6667, 0.8333, 0.5356], ["N", 0.5, 0.0, 0.5356], ["N", 0.6667, 0.3333, 0.5356], ["N", 0.8333, 0.6667, 0.5356], ["N", 0.8333, 0.1667, 0.5356], ["Ga", 0.0, 0.5, 0.4933], ["Ga", 0.1667, 0.8333, 0.4933], ["Ga", 0.0, 0.0, 0.4933], ["Ga", 0.1667, 0.3333, 0.4933], ["Ga", 0.3333, 0.6667, 0.4933], ["Ga", 0.3333, 0.1667, 0.4933], ["Ga", 0.5, 0.5, 0.4933], ["Ga", 0.6667, 0.8333, 0.4933], ["Ga", 0.5, 0.0, 0.4933], ["Ga", 0.6667, 0.3333, 0.4933], ["Ga", 0.8333, 0.6667, 0.4933], ["Ga", 0.8333, 0.1667, 0.4933], ["N", 0.1667, 0.6667, 0.4795], ["N", 0.3333, 1.0, 0.4795], ["N", 0.1667, 0.1667, 0.4795], ["N", 0.3333, 0.5, 0.4795], ["N", 0.5, 0.8333, 0.4795], ["N", 0.5, 0.3333, 0.4795], ["N", 0.6667, 0.6667, 0.4795], ["N", 0.8333, 1.0, 0.4795], ["N", 0.6667, 0.1667, 0.4795], ["N", 0.8333, 0.5, 0.4795], ["N", 0.0, 0.8333, 0.4795], ["N", 1.0, 0.3333, 0.4795], ["Ga", 0.1667, 0.6667, 0.4373], ["Ga", 0.3333, 1.0, 0.4373], ["Ga", 0.1667, 0.1667, 0.4373], ["Ga", 0.3333, 0.5, 0.4373], ["Ga", 0.5, 0.8333, 0.4373], ["Ga", 0.5, 0.3333, 0.4373], ["Ga", 0.6667, 0.6667, 0.4373], ["Ga", 0.8333, 1.0, 0.4373], ["Ga", 0.6667, 0.1667, 0.4373], ["Ga", 0.8333, 0.5, 0.4373], ["Ga", 0.0, 0.8333, 0.4373], ["Ga", 1.0, 0.3333, 0.4373], ["N", 0.0, 0.5, 0.4235], ["N", 0.1667, 0.8333, 0.4235], ["N", 0.0, 0.0, 0.4235], ["N", 0.1667, 0.3333, 0.4235], ["N", 0.3333, 0.6667, 0.4235], ["N", 0.3333, 0.1667, 0.4235], ["N", 0.5, 0.5, 0.4235], ["N", 0.6667, 0.8333, 0.4235], ["N", 0.5, 0.0, 0.4235], ["N", 0.6667, 0.3333, 0.4235], ["N", 0.8333, 0.6667, 0.4235], ["N", 0.8333, 0.1667, 0.4235], ["Ga", 0.0, 0.5, 0.3813], ["Ga", 0.1667, 0.8333, 0.3813], ["Ga", 0.0, 0.0, 0.3813], ["Ga", 0.1667, 0.3333, 0.3813], ["Ga", 0.3333, 0.6667, 0.3813], ["Ga", 0.3333, 0.1667, 0.3813], ["Ga", 0.5, 0.5, 0.3813], ["Ga", 0.6667, 0.8333, 0.3813], ["Ga", 0.5, 0.0, 0.3813], ["Ga", 0.6667, 0.3333, 0.3813], ["Ga", 0.8333, 0.6667, 0.3813], ["Ga", 0.8333, 0.1667, 0.3813], ["N", 0.1667, 0.6667, 0.3674], ["N", 0.3333, 1.0, 0.3674], ["N", 0.1667, 0.1667, 0.3674], ["N", 0.3333, 0.5, 0.3674], ["N", 0.5, 0.8333, 0.3674], ["N", 0.5, 0.3333, 0.3674], ["N", 0.6667, 0.6667, 0.3674], ["N", 0.8333, 1.0, 0.3674], ["N", 0.6667, 0.1667, 0.3674], ["N", 0.8333, 0.5, 0.3674], ["N", 0.0, 0.8333, 0.3674], ["N", 1.0, 0.3333, 0.3674], ["H", 0.3333, 1.0, 0.3454], ["H", 0.1667, 0.1667, 0.3454], ["H", 0.3333, 0.5, 0.3454], ["H", 0.5, 0.8333, 0.3454], ["H", 0.6667, 0.6667, 0.3454], ["H", 0.6667, 0.1667, 0.3454], ["H", 0.8333, 0.5, 0.3454], ["H", 0.0, 0.8333, 0.3454], ["H", 1.0, 0.3333, 0.3454], ["Ga", 0.0001, 0.4946, 0.0025], ["Ga", 0.1707, 0.8299, 0.9998], ["Ga", 0.0023, 0.9922, 0.999], ["Ga", 0.1708, 0.3335, 0.0018], ["Ga", 0.3378, 0.6676, 0.0022], ["Ga", 0.3327, 0.1641, 0.0009], ["Ga", 0.5061, 0.4981, 0.0031], ["Ga", 0.6726, 0.8294, 0.9999], ["Ga", 0.509, 0.0015, 0.0001], ["Ga", 0.6707, 0.3349, 0.9994], ["Ga", 0.8383, 0.6604, 0.9983], ["Ga", 0.8381, 0.1636, 0.9999], ["N", 0.1687, 0.6637, 0.0142], ["N", 0.3382, 0.9983, 0.0129], ["N", 0.1657, 0.1629, 0.0136], ["N", 0.3372, 0.5003, 0.0148], ["N", 0.5065, 0.8339, 0.0141], ["N", 0.5013, 0.3272, 0.0145], ["N", 0.6746, 0.6641, 0.0141], ["N", 0.8394, 0.9984, 0.0135], ["N", 0.6731, 0.1683, 0.0129], ["N", 0.8337, 0.4968, 0.0148], ["N", 0.0031, 0.8279, 0.0135], ["N", 0.0025, 0.3276, 0.0149], ["Ga", 0.1666, 0.6665, 0.0564], ["Ga", 0.334, 0.9996, 0.0557], ["Ga", 0.1659, 0.1656, 0.056], ["Ga", 0.3336, 0.5, 0.0568], ["Ga", 0.5016, 0.8339, 0.0562], ["Ga", 0.5005, 0.3322, 0.0564], ["Ga", 0.6689, 0.6671, 0.0561], ["Ga", 0.8347, 0.0001, 0.0557], ["Ga", 0.6679, 0.1675, 0.0557], ["Ga", 0.8327, 0.5001, 0.0563], ["Ga", 0.9998, 0.8322, 0.0556], ["Ga", 0.9998, 0.3321, 0.0566], ["N", 0.0, 0.5, 0.0699], ["N", 0.1667, 0.8333, 0.0699], ["N", 0.0, 0.0, 0.0699], ["N", 0.1667, 0.3333, 0.0699], ["N", 0.3333, 0.6667, 0.0699], ["N", 0.3333, 0.1667, 0.0699], ["N", 0.5, 0.5, 0.0699], ["N", 0.6667, 0.8333, 0.0699], ["N", 0.5, 0.0, 0.0699], ["N", 0.6667, 0.3333, 0.0699], ["N", 0.8333, 0.6667, 0.0699], ["N", 0.8333, 0.1667, 0.0699], ["Ga", 0.0, 0.5, 0.1121], ["Ga", 0.1667, 0.8333, 0.1121], ["Ga", 0.0, 0.0, 0.1121], ["Ga", 0.1667, 0.3333, 0.1121], ["Ga", 0.3333, 0.6667, 0.1121], ["Ga", 0.3333, 0.1667, 0.1121], ["Ga", 0.5, 0.5, 0.1121], ["Ga", 0.6667, 0.8333, 0.1121], ["Ga", 0.5, 0.0, 0.1121], ["Ga", 0.6667, 0.3333, 0.1121], ["Ga", 0.8333, 0.6667, 0.1121], ["Ga", 0.8333, 0.1667, 0.1121], ["N", 0.1667, 0.6667, 0.1259], ["N", 0.3333, 1.0, 0.1259], ["N", 0.1667, 0.1667, 0.1259], ["N", 0.3333, 0.5, 0.1259], ["N", 0.5, 0.8333, 0.1259], ["N", 0.5, 0.3333, 0.1259], ["N", 0.6667, 0.6667, 0.1259], ["N", 0.8333, 1.0, 0.1259], ["N", 0.6667, 0.1667, 0.1259], ["N", 0.8333, 0.5, 0.1259], ["N", 0.0, 0.8333, 0.1259], ["N", 1.0, 0.3333, 0.1259], ["Ga", 0.1667, 0.6667, 0.1681], ["Ga", 0.3333, 1.0, 0.1681], ["Ga", 0.1667, 0.1667, 0.1681], ["Ga", 0.3333, 0.5, 0.1681], ["Ga", 0.5, 0.8333, 0.1681], ["Ga", 0.5, 0.3333, 0.1681], ["Ga", 0.6667, 0.6667, 0.1681], ["Ga", 0.8333, 1.0, 0.1681], ["Ga", 0.6667, 0.1667, 0.1681], ["Ga", 0.8333, 0.5, 0.1681], ["Ga", 0.0, 0.8333, 0.1681], ["Ga", 1.0, 0.3333, 0.1681], ["N", 0.0, 0.5, 0.1819], ["N", 0.1667, 0.8333, 0.1819], ["N", 0.0, 0.0, 0.1819], ["N", 0.1667, 0.3333, 0.1819], ["N", 0.3333, 0.6667, 0.1819], ["N", 0.3333, 0.1667, 0.1819], ["N", 0.5, 0.5, 0.1819], ["N", 0.6667, 0.8333, 0.1819], ["N", 0.5, 0.0, 0.1819], ["N", 0.6667, 0.3333, 0.1819], ["N", 0.8333, 0.6667, 0.1819], ["N", 0.8333, 0.1667, 0.1819], ["Ga", 0.0, 0.5, 0.2242], ["Ga", 0.1667, 0.8333, 0.2242], ["Ga", 0.0, 0.0, 0.2242], ["Ga", 0.1667, 0.3333, 0.2242], ["Ga", 0.3333, 0.6667, 0.2242], ["Ga", 0.3333, 0.1667, 0.2242], ["Ga", 0.5, 0.5, 0.2242], ["Ga", 0.6667, 0.8333, 0.2242], ["Ga", 0.5, 0.0, 0.2242], ["Ga", 0.6667, 0.3333, 0.2242], ["Ga", 0.8333, 0.6667, 0.2242], ["Ga", 0.8333, 0.1667, 0.2242], ["N", 0.1667, 0.6667, 0.238], ["N", 0.3333, 1.0, 0.238], ["N", 0.1667, 0.1667, 0.238], ["N", 0.3333, 0.5, 0.238], ["N", 0.5, 0.8333, 0.238], ["N", 0.5, 0.3333, 0.238], ["N", 0.6667, 0.6667, 0.238], ["N", 0.8333, 1.0, 0.238], ["N", 0.6667, 0.1667, 0.238], ["N", 0.8333, 0.5, 0.238], ["N", 0.0, 0.8333, 0.238], ["N", 1.0, 0.3333, 0.238], ["H", 0.3333, 1.0, 0.26], ["H", 0.1667, 0.1667, 0.26], ["H", 0.3333, 0.5, 0.26], ["H", 0.5, 0.8333, 0.26], ["H", 0.6667, 0.6667, 0.26], ["H", 0.6667, 0.1667, 0.26], ["H", 0.8333, 0.5, 0.26], ["H", 0.0, 0.8333, 0.26], ["H", 1.0, 0.3333, 0.26], ["Ga", 0.4982, 0.8105, 0.8916], ["Ga", 0.6532, 0.4799, 0.6697], ["O", 0.5268, 0.6733, 0.9126], ["O", 0.1785, 0.5034, 0.7419], ["Hf", 0.922, 0.2798, 0.8279], ["Hf", 0.4335, 0.4865, 0.8779], ["Ga", 0.2823, 0.3907, 0.8125], ["Ga", 0.1744, 0.1107, 0.936], ["O", 0.2057, 0.7319, 0.8485], ["Ga", 0.1026, 0.3718, 0.8816], ["Ga", 0.9485, 0.7122, 0.7581], ["O", 0.4528, 0.321, 0.8667], ["Ga", 0.7144, 0.8133, 0.925], ["Ga", 0.6567, 0.0076, 0.6587], ["Hf", 0.6151, 0.303, 0.8853], ["O", 0.0455, 0.0607, 0.7775], ["O", 0.4937, 0.483, 0.964], ["O", 0.9735, 0.9699, 0.644], ["O", 0.6255, 0.8216, 0.7944], ["O", 0.6329, 0.6013, 0.8603], ["O", 0.9665, 0.1961, 0.8648], ["Ga", 0.111, 0.0528, 0.7369], ["Ga", 0.2992, 0.4357, 0.7294], ["Ga", 0.832, 0.8456, 0.7197], ["Ga", 0.2619, 0.9217, 0.7595], ["O", 0.1969, 0.0978, 0.6993], ["O", 0.6569, 0.3202, 0.843], ["O", 0.3695, 0.8333, 0.7574], ["Ga", 0.494, 0.323, 0.9434], ["O", 0.0964, 0.0307, 0.8446], ["Ga", 0.1599, 0.0736, 0.8071], ["O", 0.1718, 0.9779, 0.9099], ["Ga", 0.024, 0.481, 0.7201], ["N", 0.8685, 0.8194, 0.9053], ["O", 0.2665, 0.4983, 0.9017], ["N", 0.1513, 0.8245, 0.6525], ["O", 0.1916, 0.8262, 0.9595], ["O", 0.0665, 0.1639, 0.9152], ["Ga", 0.2956, 0.9086, 0.83], ["O", 0.1776, 0.3533, 0.9611], ["Ga", 0.3409, 0.3351, 0.6644], ["O", 0.941, 0.0449, 0.7262], ["O", 0.4657, 0.1752, 0.9131], ["O", 0.9107, 0.31, 0.6997], ["O", 0.6522, 0.0756, 0.6942], ["Ga", 0.3291, 0.6457, 0.7637], ["Ga", 0.6448, 0.7429, 0.831], ["O", 0.6231, 0.0414, 0.7494], ["O", 0.6589, 0.6515, 0.6863], ["Hf", 0.8074, 0.1198, 0.7236], ["O", 0.7198, 0.485, 0.9046], ["Ga", 0.3412, 0.006, 0.8958], ["N", 0.8912, 0.2502, 0.7583], ["Hf", 0.7668, 0.5207, 0.8162], ["O", 0.3108, 0.6716, 0.6446], ["Ga", 0.1185, 0.9784, 0.6669], ["O", 0.3764, 0.0515, 0.8566], ["O", 0.632, 0.597, 0.8053], ["Hf", 0.3578, 0.517, 0.9402], ["O", 0.2001, 0.2638, 0.7457], ["O", 0.7847, 0.7228, 0.7498], ["O", 0.4763, 0.3265, 0.692], ["O", 0.9355, 0.5376, 0.7463], ["O", 0.0361, 0.9702, 0.96], ["Ga", 0.9925, 0.6418, 0.666], ["O", 0.6818, 0.8727, 0.7169], ["O", 0.4312, 0.7811, 0.6949], ["O", 0.8306, 0.5041, 0.6856], ["N", 0.3196, 0.5686, 0.8005], ["Ga", 0.7893, 0.6565, 0.8825], ["O", 0.0218, 0.4492, 0.8579], ["N", 0.37, 0.8574, 0.9049], ["O", 0.3185, 0.468, 0.6903], ["Ga", 0.0418, 0.2265, 0.7685], ["Hf", 0.0159, 0.7996, 0.9335], ["O", 0.4992, 0.1186, 0.8015], ["Hf", 0.5907, 0.9936, 0.7926], ["O", 0.676, 0.9511, 0.9083], ["Ga", 0.1989, 0.5109, 0.6655], ["O", 0.7283, 0.2455, 0.9125], ["Ga", 0.3314, 0.6784, 0.8308], ["N", 0.347, 0.256, 0.8051], ["Ga", 0.6772, 0.0838, 0.934], ["Ga", 0.3523, 0.8344, 0.9443], ["O", 0.6815, 0.8587, 0.6457], ["Ga", 0.5319, 0.6907, 0.7046], ["Ga", 0.8063, 0.7995, 0.6603], ["O", 0.9959, 0.3792, 0.9139], ["O", 0.7064, 0.8289, 0.9625], ["Ga", 0.384, 0.1445, 0.7045], ["O", 0.4098, 0.3874, 0.9166], ["O", 0.5018, 0.4685, 0.6445], ["O", 0.8251, 0.6555, 0.643], ["O", 0.4272, 0.8648, 0.8184], ["O", 0.4851, 0.9682, 0.6439], ["O", 0.9142, 0.6703, 0.7958], ["O", 0.6659, 0.3827, 0.7771], ["Ga", 0.83, 0.3418, 0.6651], ["O", 0.6721, 0.3365, 0.6465], ["O", 0.9367, 0.8376, 0.69], ["Ga", 0.0098, 0.2645, 0.9398], ["O", 0.7511, 0.1096, 0.8169], ["O", 0.0832, 0.2878, 0.8068], ["O", 0.0065, 0.6387, 0.9075], ["O", 0.4759, 0.7087, 0.8571], ["O", 0.9905, 0.4848, 0.6437], ["O", 0.2845, 0.1544, 0.6468], ["Ga", 0.4572, 0.2199, 0.8333], ["Ga", 0.4971, 0.9361, 0.7194], ["N", 0.4651, 0.6058, 0.7433], ["O", 0.8791, 0.648, 0.9591], ["Hf", 0.9558, 0.0094, 0.8717], ["O", 0.8845, 0.4198, 0.8081], ["O", 0.3493, 0.6779, 0.9615], ["O", 0.3279, 0.1829, 0.9607], ["O", 0.9684, 0.4501, 0.9649], ["O", 0.6635, 0.3496, 0.9591], ["O", 0.3712, 0.9736, 0.6992], ["O", 0.5207, 0.9933, 0.9594], ["O", 0.8076, 0.1735, 0.6448], ["O", 0.186, 0.3551, 0.6457], ["O", 0.7922, 0.8855, 0.85], ["Hf", 0.865, 0.4497, 0.9317], ["Ga", 0.6195, 0.6758, 0.7701], ["O", 0.2143, 0.939, 0.7992], ["Ga", 0.0404, 0.6176, 0.8675], ["N", 0.0955, 0.8714, 0.7418], ["Ga", 0.4774, 0.2409, 0.7764], ["Ga", 0.8357, 0.3789, 0.7693], ["O", 0.122, 0.5963, 0.6896], ["O", 0.8838, 0.6183, 0.8542], ["Ga", 0.3289, 0.834, 0.6669], ["O", 0.3805, 0.121, 0.7464], ["O", 0.8393, 0.1522, 0.9586], ["O", 0.2642, 0.4076, 0.8526]]}, "structure_after_r2scan": {"lattice_angstrom": [[9.567, 5.524, 0.0], [-9.567, 5.524, 0.0], [0.0, 0.0, 46.345]], "sites_fractional": [["Ga", 0.9958, 0.4988, 0.6035], ["Ga", 0.1598, 0.8321, 0.6088], ["Ga", 0.9954, 0.0003, 0.6047], ["Ga", 0.1641, 0.3345, 0.6053], ["Ga", 0.3294, 0.6675, 0.6051], ["Ga", 0.3255, 0.1658, 0.6072], ["Ga", 0.4976, 0.4979, 0.6052], ["Ga", 0.6637, 0.8366, 0.6049], ["Ga", 0.4929, 0.9979, 0.6044], ["Ga", 0.6606, 0.3313, 0.6063], ["Ga", 0.8314, 0.6656, 0.603], ["Ga", 0.8299, 0.1692, 0.6052], ["N", 0.1624, 0.6687, 0.5917], ["N", 0.3256, 0.9986, 0.593], ["N", 0.1618, 0.1676, 0.5915], ["N", 0.3323, 0.5019, 0.5916], ["N", 0.4965, 0.8323, 0.5912], ["N", 0.4943, 0.3288, 0.5917], ["N", 0.6632, 0.6683, 0.5919], ["N", 0.8299, 0.0028, 0.5913], ["N", 0.6608, 0.1653, 0.5916], ["N", 0.8278, 0.4967, 0.5908], ["N", 0.999, 0.834, 0.5912], ["N", 0.9973, 0.3325, 0.5913], ["Ga", 0.1663, 0.668, 0.5497], ["Ga", 0.3314, 0.9997, 0.5503], ["Ga", 0.1664, 0.167, 0.5496], ["Ga", 0.3334, 0.5005, 0.5496], ["Ga", 0.4996, 0.833, 0.5493], ["Ga", 0.4992, 0.332, 0.5498], ["Ga", 0.6658, 0.6669, 0.5495], ["Ga", 0.8333, 0.0007, 0.5494], ["Ga", 0.6659, 0.1668, 0.5496], ["Ga", 0.8323, 0.499, 0.5491], ["Ga", 0.0012, 0.8337, 0.5495], ["Ga", 0.9999, 0.3328, 0.5493], ["N", 0.0, 0.5, 0.5356], ["N", 0.1667, 0.8333, 0.5356], ["N", 0.0, 0.0, 0.5356], ["N", 0.1667, 0.3333, 0.5356], ["N", 0.3333, 0.6667, 0.5356], ["N", 0.3333, 0.1667, 0.5356], ["N", 0.5, 0.5, 0.5356], ["N", 0.6667, 0.8333, 0.5356], ["N", 0.5, 0.0, 0.5356], ["N", 0.6667, 0.3333, 0.5356], ["N", 0.8333, 0.6667, 0.5356], ["N", 0.8333, 0.1667, 0.5356], ["Ga", 0.0, 0.5, 0.4933], ["Ga", 0.1667, 0.8333, 0.4933], ["Ga", 0.0, 0.0, 0.4933], ["Ga", 0.1667, 0.3333, 0.4933], ["Ga", 0.3333, 0.6667, 0.4933], ["Ga", 0.3333, 0.1667, 0.4933], ["Ga", 0.5, 0.5, 0.4933], ["Ga", 0.6667, 0.8333, 0.4933], ["Ga", 0.5, 0.0, 0.4933], ["Ga", 0.6667, 0.3333, 0.4933], ["Ga", 0.8333, 0.6667, 0.4933], ["Ga", 0.8333, 0.1667, 0.4933], ["N", 0.1667, 0.6667, 0.4795], ["N", 0.3333, 1.0, 0.4795], ["N", 0.1667, 0.1667, 0.4795], ["N", 0.3333, 0.5, 0.4795], ["N", 0.5, 0.8333, 0.4795], ["N", 0.5, 0.3333, 0.4795], ["N", 0.6667, 0.6667, 0.4795], ["N", 0.8333, 1.0, 0.4795], ["N", 0.6667, 0.1667, 0.4795], ["N", 0.8333, 0.5, 0.4795], ["N", 0.0, 0.8333, 0.4795], ["N", 1.0, 0.3333, 0.4795], ["Ga", 0.1667, 0.6667, 0.4373], ["Ga", 0.3333, 1.0, 0.4373], ["Ga", 0.1667, 0.1667, 0.4373], ["Ga", 0.3333, 0.5, 0.4373], ["Ga", 0.5, 0.8333, 0.4373], ["Ga", 0.5, 0.3333, 0.4373], ["Ga", 0.6667, 0.6667, 0.4373], ["Ga", 0.8333, 1.0, 0.4373], ["Ga", 0.6667, 0.1667, 0.4373], ["Ga", 0.8333, 0.5, 0.4373], ["Ga", 0.0, 0.8333, 0.4373], ["Ga", 1.0, 0.3333, 0.4373], ["N", 0.0, 0.5, 0.4235], ["N", 0.1667, 0.8333, 0.4235], ["N", 0.0, 0.0, 0.4235], ["N", 0.1667, 0.3333, 0.4235], ["N", 0.3333, 0.6667, 0.4235], ["N", 0.3333, 0.1667, 0.4235], ["N", 0.5, 0.5, 0.4235], ["N", 0.6667, 0.8333, 0.4235], ["N", 0.5, 0.0, 0.4235], ["N", 0.6667, 0.3333, 0.4235], ["N", 0.8333, 0.6667, 0.4235], ["N", 0.8333, 0.1667, 0.4235], ["Ga", 0.0, 0.5, 0.3813], ["Ga", 0.1667, 0.8333, 0.3813], ["Ga", 0.0, 0.0, 0.3813], ["Ga", 0.1667, 0.3333, 0.3813], ["Ga", 0.3333, 0.6667, 0.3813], ["Ga", 0.3333, 0.1667, 0.3813], ["Ga", 0.5, 0.5, 0.3813], ["Ga", 0.6667, 0.8333, 0.3813], ["Ga", 0.5, 0.0, 0.3813], ["Ga", 0.6667, 0.3333, 0.3813], ["Ga", 0.8333, 0.6667, 0.3813], ["Ga", 0.8333, 0.1667, 0.3813], ["N", 0.1667, 0.6667, 0.3674], ["N", 0.3333, 1.0, 0.3674], ["N", 0.1667, 0.1667, 0.3674], ["N", 0.3333, 0.5, 0.3674], ["N", 0.5, 0.8333, 0.3674], ["N", 0.5, 0.3333, 0.3674], ["N", 0.6667, 0.6667, 0.3674], ["N", 0.8333, 1.0, 0.3674], ["N", 0.6667, 0.1667, 0.3674], ["N", 0.8333, 0.5, 0.3674], ["N", 0.0, 0.8333, 0.3674], ["N", 1.0, 0.3333, 0.3674], ["H", 0.3333, 1.0, 0.3454], ["H", 0.1667, 0.1667, 0.3454], ["H", 0.3333, 0.5, 0.3454], ["H", 0.5, 0.8333, 0.3454], ["H", 0.6667, 0.6667, 0.3454], ["H", 0.6667, 0.1667, 0.3454], ["H", 0.8333, 0.5, 0.3454], ["H", 0.0, 0.8333, 0.3454], ["H", 1.0, 0.3333, 0.3454], ["Ga", 0.0004, 0.4974, 0.0021], ["Ga", 0.1712, 0.8331, 0.9997], ["Ga", 0.0026, 0.9955, 0.9991], ["Ga", 0.1712, 0.3368, 0.0013], ["Ga", 0.3383, 0.6712, 0.0019], ["Ga", 0.3332, 0.1674, 0.0005], ["Ga", 0.5064, 0.5014, 0.0029], ["Ga", 0.6734, 0.8326, 0.9997], ["Ga", 0.5097, 0.0048, 0.9999], ["Ga", 0.671, 0.3383, 0.999], ["Ga", 0.8391, 0.6635, 0.998], ["Ga", 0.8385, 0.1666, 0.9996], ["N", 0.1691, 0.6665, 0.0141], ["N", 0.3389, 0.0017, 0.0129], ["N", 0.1667, 0.1665, 0.0135], ["N", 0.3375, 0.5035, 0.0146], ["N", 0.5073, 0.8371, 0.014], ["N", 0.5018, 0.3304, 0.0143], ["N", 0.6754, 0.6671, 0.014], ["N", 0.8398, 0.0017, 0.0135], ["N", 0.6738, 0.1717, 0.0128], ["N", 0.8343, 0.4997, 0.0147], ["N", 0.0038, 0.8309, 0.0134], ["N", 0.003, 0.3305, 0.0147], ["Ga", 0.1667, 0.6668, 0.0562], ["Ga", 0.3341, 0.0001, 0.0556], ["Ga", 0.166, 0.1662, 0.0559], ["Ga", 0.3335, 0.5004, 0.0566], ["Ga", 0.5017, 0.8343, 0.056], ["Ga", 0.5005, 0.3324, 0.0562], ["Ga", 0.6691, 0.6674, 0.0559], ["Ga", 0.8347, 0.0005, 0.0556], ["Ga", 0.668, 0.168, 0.0555], ["Ga", 0.8326, 0.5003, 0.0561], ["Ga", 0.9998, 0.8324, 0.0555], ["Ga", 0.9999, 0.3323, 0.0564], ["N", 0.0, 0.5, 0.0699], ["N", 0.1667, 0.8333, 0.0699], ["N", 0.0, 0.0, 0.0699], ["N", 0.1667, 0.3333, 0.0699], ["N", 0.3333, 0.6667, 0.0699], ["N", 0.3333, 0.1667, 0.0699], ["N", 0.5, 0.5, 0.0699], ["N", 0.6667, 0.8333, 0.0699], ["N", 0.5, 0.0, 0.0699], ["N", 0.6667, 0.3333, 0.0699], ["N", 0.8333, 0.6667, 0.0699], ["N", 0.8333, 0.1667, 0.0699], ["Ga", 0.0, 0.5, 0.1121], ["Ga", 0.1667, 0.8333, 0.1121], ["Ga", 0.0, 0.0, 0.1121], ["Ga", 0.1667, 0.3333, 0.1121], ["Ga", 0.3333, 0.6667, 0.1121], ["Ga", 0.3333, 0.1667, 0.1121], ["Ga", 0.5, 0.5, 0.1121], ["Ga", 0.6667, 0.8333, 0.1121], ["Ga", 0.5, 0.0, 0.1121], ["Ga", 0.6667, 0.3333, 0.1121], ["Ga", 0.8333, 0.6667, 0.1121], ["Ga", 0.8333, 0.1667, 0.1121], ["N", 0.1667, 0.6667, 0.1259], ["N", 0.3333, 1.0, 0.1259], ["N", 0.1667, 0.1667, 0.1259], ["N", 0.3333, 0.5, 0.1259], ["N", 0.5, 0.8333, 0.1259], ["N", 0.5, 0.3333, 0.1259], ["N", 0.6667, 0.6667, 0.1259], ["N", 0.8333, 1.0, 0.1259], ["N", 0.6667, 0.1667, 0.1259], ["N", 0.8333, 0.5, 0.1259], ["N", 0.0, 0.8333, 0.1259], ["N", 1.0, 0.3333, 0.1259], ["Ga", 0.1667, 0.6667, 0.1681], ["Ga", 0.3333, 1.0, 0.1681], ["Ga", 0.1667, 0.1667, 0.1681], ["Ga", 0.3333, 0.5, 0.1681], ["Ga", 0.5, 0.8333, 0.1681], ["Ga", 0.5, 0.3333, 0.1681], ["Ga", 0.6667, 0.6667, 0.1681], ["Ga", 0.8333, 1.0, 0.1681], ["Ga", 0.6667, 0.1667, 0.1681], ["Ga", 0.8333, 0.5, 0.1681], ["Ga", 0.0, 0.8333, 0.1681], ["Ga", 1.0, 0.3333, 0.1681], ["N", 0.0, 0.5, 0.1819], ["N", 0.1667, 0.8333, 0.1819], ["N", 0.0, 0.0, 0.1819], ["N", 0.1667, 0.3333, 0.1819], ["N", 0.3333, 0.6667, 0.1819], ["N", 0.3333, 0.1667, 0.1819], ["N", 0.5, 0.5, 0.1819], ["N", 0.6667, 0.8333, 0.1819], ["N", 0.5, 0.0, 0.1819], ["N", 0.6667, 0.3333, 0.1819], ["N", 0.8333, 0.6667, 0.1819], ["N", 0.8333, 0.1667, 0.1819], ["Ga", 0.0, 0.5, 0.2242], ["Ga", 0.1667, 0.8333, 0.2242], ["Ga", 0.0, 0.0, 0.2242], ["Ga", 0.1667, 0.3333, 0.2242], ["Ga", 0.3333, 0.6667, 0.2242], ["Ga", 0.3333, 0.1667, 0.2242], ["Ga", 0.5, 0.5, 0.2242], ["Ga", 0.6667, 0.8333, 0.2242], ["Ga", 0.5, 0.0, 0.2242], ["Ga", 0.6667, 0.3333, 0.2242], ["Ga", 0.8333, 0.6667, 0.2242], ["Ga", 0.8333, 0.1667, 0.2242], ["N", 0.1667, 0.6667, 0.238], ["N", 0.3333, 1.0, 0.238], ["N", 0.1667, 0.1667, 0.238], ["N", 0.3333, 0.5, 0.238], ["N", 0.5, 0.8333, 0.238], ["N", 0.5, 0.3333, 0.238], ["N", 0.6667, 0.6667, 0.238], ["N", 0.8333, 1.0, 0.238], ["N", 0.6667, 0.1667, 0.238], ["N", 0.8333, 0.5, 0.238], ["N", 0.0, 0.8333, 0.238], ["N", 1.0, 0.3333, 0.238], ["H", 0.3333, 1.0, 0.26], ["H", 0.1667, 0.1667, 0.26], ["H", 0.3333, 0.5, 0.26], ["H", 0.5, 0.8333, 0.26], ["H", 0.6667, 0.6667, 0.26], ["H", 0.6667, 0.1667, 0.26], ["H", 0.8333, 0.5, 0.26], ["H", 0.0, 0.8333, 0.26], ["H", 1.0, 0.3333, 0.26], ["Ga", 0.502, 0.8223, 0.8916], ["Ga", 0.6488, 0.4811, 0.6701], ["O", 0.5289, 0.684, 0.9125], ["O", 0.184, 0.5192, 0.7416], ["Hf", 0.9282, 0.2975, 0.8276], ["Hf", 0.4391, 0.5004, 0.8775], ["Ga", 0.2892, 0.4076, 0.8117], ["Ga", 0.1739, 0.1184, 0.9362], ["O", 0.212, 0.7478, 0.8478], ["Ga", 0.1077, 0.3876, 0.881], ["Ga", 0.9534, 0.7275, 0.7579], ["O", 0.4597, 0.3366, 0.8662], ["Ga", 0.7176, 0.8243, 0.9248], ["Ga", 0.6562, 0.0108, 0.66], ["Hf", 0.6194, 0.3133, 0.8846], ["O", 0.0519, 0.0779, 0.7781], ["O", 0.4943, 0.4896, 0.9639], ["O", 0.9757, 0.9748, 0.6438], ["O", 0.6348, 0.8394, 0.7943], ["O", 0.6383, 0.6167, 0.86], ["O", 0.9749, 0.2122, 0.8642], ["Ga", 0.1231, 0.0751, 0.7377], ["Ga", 0.3056, 0.4533, 0.7291], ["Ga", 0.853, 0.8688, 0.72], ["Ga", 0.2632, 0.9361, 0.7599], ["O", 0.2003, 0.1106, 0.6989], ["O", 0.6641, 0.3369, 0.8425], ["O", 0.3679, 0.846, 0.7562], ["Ga", 0.4951, 0.3307, 0.9428], ["O", 0.1036, 0.0472, 0.8452], ["Ga", 0.1659, 0.0902, 0.8076], ["O", 0.1749, 0.987, 0.9101], ["Ga", 0.028, 0.4942, 0.72], ["N", 0.872, 0.8309, 0.9053], ["O", 0.2692, 0.5072, 0.9018], ["N", 0.1528, 0.8301, 0.652], ["O", 0.1932, 0.8334, 0.9595], ["O", 0.0648, 0.1689, 0.9152], ["Ga", 0.3045, 0.9254, 0.8299], ["O", 0.1786, 0.3598, 0.9607], ["Ga", 0.3368, 0.3393, 0.6644], ["O", 0.9527, 0.0658, 0.7265], ["O", 0.4688, 0.1879, 0.9128], ["O", 0.9166, 0.3221, 0.6993], ["O", 0.6521, 0.0904, 0.6945], ["Ga", 0.3349, 0.6624, 0.7631], ["Ga", 0.6525, 0.7597, 0.8309], ["O", 0.6274, 0.0423, 0.749], ["O", 0.6585, 0.6547, 0.6849], ["Hf", 0.8113, 0.1316, 0.7227], ["O", 0.7258, 0.4955, 0.9037], ["Ga", 0.3451, 0.0178, 0.8958], ["N", 0.8923, 0.2624, 0.7576], ["Hf", 0.7743, 0.538, 0.8161], ["O", 0.3102, 0.6739, 0.6447], ["Ga", 0.1213, 0.9843, 0.6669], ["O", 0.3873, 0.0674, 0.8567], ["O", 0.6395, 0.6131, 0.8049], ["Hf", 0.3605, 0.5259, 0.94], ["O", 0.2086, 0.2823, 0.7463], ["O", 0.7906, 0.7413, 0.7494], ["O", 0.4788, 0.335, 0.6917], ["O", 0.9389, 0.5522, 0.7457], ["O", 0.0374, 0.9774, 0.9601], ["Ga", 0.9906, 0.6489, 0.6657], ["O", 0.7051, 0.8939, 0.711], ["O", 0.441, 0.7958, 0.6947], ["O", 0.8284, 0.5081, 0.6852], ["N", 0.3311, 0.587, 0.7996], ["Ga", 0.7936, 0.6685, 0.8824], ["O", 0.0277, 0.4661, 0.8575], ["N", 0.3716, 0.8674, 0.9047], ["O", 0.3102, 0.4678, 0.6898], ["Ga", 0.0449, 0.241, 0.7683], ["Hf", 0.0177, 0.8088, 0.9334], ["O", 0.5061, 0.1341, 0.8008], ["Hf", 0.6, 0.0107, 0.7927], ["O", 0.6787, 0.9624, 0.9083], ["Ga", 0.1931, 0.5128, 0.6651], ["O", 0.731, 0.2548, 0.912], ["Ga", 0.3388, 0.6939, 0.8303], ["N", 0.3528, 0.2709, 0.8048], ["Ga", 0.6789, 0.0943, 0.934], ["Ga", 0.3537, 0.8427, 0.9441], ["O", 0.6845, 0.8652, 0.6456], ["Ga", 0.5476, 0.7112, 0.7041], ["Ga", 0.808, 0.8045, 0.6608], ["O", 0.9981, 0.3891, 0.9133], ["O", 0.7079, 0.8355, 0.9623], ["Ga", 0.3858, 0.1538, 0.7041], ["O", 0.4148, 0.3996, 0.9161], ["O", 0.4987, 0.4692, 0.6441], ["O", 0.8312, 0.6637, 0.6428], ["O", 0.434, 0.8803, 0.8176], ["O", 0.4857, 0.9702, 0.644], ["O", 0.9217, 0.6862, 0.7956], ["O", 0.6702, 0.3986, 0.7764], ["Ga", 0.8292, 0.3471, 0.6651], ["O", 0.6722, 0.3414, 0.6461], ["O", 0.9434, 0.8439, 0.6897], ["Ga", 0.0111, 0.2739, 0.9392], ["O", 0.7577, 0.1265, 0.8174], ["O", 0.0893, 0.3091, 0.806], ["O", 0.0113, 0.6509, 0.9074], ["O", 0.4819, 0.7246, 0.8568], ["O", 0.9911, 0.4895, 0.6436], ["O", 0.2855, 0.16, 0.6465], ["Ga", 0.4634, 0.236, 0.833], ["Ga", 0.494, 0.9477, 0.7196], ["N", 0.4738, 0.6266, 0.7422], ["O", 0.8798, 0.6556, 0.9587], ["Hf", 0.9616, 0.0249, 0.872], ["O", 0.8892, 0.4351, 0.8074], ["O", 0.3506, 0.6858, 0.9613], ["O", 0.3287, 0.1907, 0.9605], ["O", 0.9713, 0.4586, 0.9644], ["O", 0.6647, 0.3569, 0.9589], ["O", 0.3699, 0.982, 0.6986], ["O", 0.522, 0.0016, 0.9593], ["O", 0.8063, 0.1769, 0.6451], ["O", 0.1832, 0.3586, 0.6449], ["O", 0.7992, 0.9028, 0.8499], ["Hf", 0.8682, 0.4596, 0.9312], ["Ga", 0.6252, 0.6921, 0.77], ["O", 0.2201, 0.9556, 0.7995], ["Ga", 0.0478, 0.6349, 0.8673], ["N", 0.0987, 0.889, 0.7416], ["Ga", 0.4825, 0.2559, 0.7761], ["Ga", 0.8392, 0.3932, 0.7689], ["O", 0.124, 0.6076, 0.6891], ["O", 0.892, 0.6367, 0.8538], ["Ga", 0.3273, 0.8367, 0.6669], ["O", 0.3845, 0.1342, 0.7461], ["O", 0.8406, 0.1606, 0.9584], ["O", 0.2724, 0.4272, 0.8517]]}, "definitions": "The barrier for holes is the channel's valence edge less the insulator's, and that for electrons is the insulator's conduction edge less the channel's. By our own rule, the glass's valence edge passes over one filled level for every 20 anions, which in oxides usually puts it 0.2 to 0.7 eV under the highest, and with nitrogen can put it further. Its conduction edge passes over up to as many empty levels that are spread over fewer than ten atoms.", "run_times": ["r²SCAN and HSE06 on the channel's crystal (4 atoms): 11 s on 16 vCPUs (Intel Xeon).", "melt, quench and vibrations of the glass with PET-MAD, 6 runs (116 atoms): 2,248 to 2,426 s each on 4 vCPUs (AMD EPYC).", "r²SCAN relaxation of the glass in the DFT code, 6 runs (116 atoms): 146 to 1,427 s each on 16 vCPUs (AMD EPYC, Intel Xeon).", "levels of the glass in the DFT code, once with HSE06 and twice with dielectric-dependent PBE0, 6 runs (116 atoms): 472 to 779 s each on 16 vCPUs (AMD EPYC, Intel Xeon).", "melt and quench of the insulator on the channel with PET-MAD, 10 runs (303 atoms): 1,149 to 3,155 s each on 16 vCPUs (AMD EPYC, Intel Xeon).", "r²SCAN relaxation of the stack in the DFT code, 10 runs (393 atoms): 376 to 1,009 s each on 16 vCPUs (AMD EPYC, Intel Xeon)."]}